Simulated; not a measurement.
{"formula": "AuSbTe2", "space_group": "R-3m", "property": "band gap", "method": {"name": "HSE06, without phonons or spin–orbit coupling, but for the values that name the coupling", "program": "dft", "known_error": "In our tests HSE06 closed several narrow gaps, of up to 0.3 eV, and an optical one of 0.75 eV. A zero can also be false where the real crystal has a lower symmetry."}, "notes": ["The calculation keeps the crystal's symmetry, so it could miss a gap that needs orbitals or charges to order, or atoms to pair."], "structure": {"cell": {"a": 4.253, "c": 20.573}, "sites": [["Au", "3a", 0, 0, 0], ["Sb", "3b", 0, 0, 0.5], ["Te", "6c", 0, 0, 0.2569]], "relaxed_in": "r²SCAN+rVV10", "starting_structure": "a calculated one from the Alexandria database"}, "values": {"band_gap_eV": 0.0, "band_gap_with_spin_orbit_eV": 0.0}, "ground_state": {"method": "r²SCAN+rVV10", "program": "dft", "energy_above_hull_meV_per_atom": 64, "band_gap_eV": 0.0, "band_gap_with_spin_orbit_eV": 0.0, "magnetic_order": "none"}, "notes_on_the_results": {"notes": ["When HSE06 is made self-consistent with spin–orbit coupling, there is still no gap."]}, "run_times": {"this_property": ["HSE06 single point with band energies (4 atoms, 196 k-points, bands at 11 k-points): 24 s on 16 vCPUs (AMD EPYC).", "r²SCAN+SOC single point with band energies (4 atoms, 256 k-points, with a search for the band edges over many further k-points): 7 s on 16 vCPUs (AMD EPYC).", "HSE06+SOC single point with band energies (4 atoms, 196 k-points, bands at 5 k-points): 2.9 min on 16 vCPUs (AMD EPYC).", "r²SCAN single point, 2 runs (4 atoms): 5 s (108 k-points) and 15 s (2,048 k-points) on 4 vCPUs (AMD EPYC).", "r²SCAN single point with band energies (4 atoms, 500 k-points, bands at 213 k-points): 10 s on 4 vCPUs (AMD EPYC).", "Together these used 57 vCPU-minutes."]}}